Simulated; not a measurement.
{"step": "CH3O* → CH3* + O*", "face": "Ru(0001)", "about": "Part of a network of reactions for the thermal atomic layer deposition of Ru on itself. The slab was cut from the crystal at rev-vdW-DF2's lattice (a = 2.711, c = 4.276 Å), and is 6.4 Å thick, with its lowest 50% of atoms held. In rev-vdW-DF2's tests of this slab with Cl, CO and an adatom, a finer k-mesh than the energies' moved an energy of adsorption by up to 0.01 eV (0.5%), a wider cell (where the site was the same) by 0.01 eV (0.6%), and more held layers by 0.07 eV (3.3%), where the percentages are of those energies' mean size.", "method": "Plane-wave PAW DFT in our DFT code. rev-vdW-DF2 made the structures and vibrations, from starts that learned potentials proposed, and r²SCAN+rVV10, optB88-vdW and RPBE are single points on those structures. optB88-vdW is close kin to rev-vdW-DF2, so their agreement shows little, and RPBE has no dispersion, so it binds large fragments too weakly. A star marks what is adsorbed. Each fragment is alone in its cell on a clean face, where a film that grows is crowded and rough. Energies are electronic, with no zero-point energy unless they say so. The slab is Ru64, with its lowest 32 atoms held, in a cell of 1.02 nm² by 22.5 Å, with a dipole correction. Its k-mesh is 2×2 shifted for structures and 3×3 shifted for energies, which are extrapolated from a Gaussian smearing of 0.2 eV. Each energy had a search for lower electronic states. rev-vdW-DF2's also tested for a magnet, and the other methods have spin only where it found one. Wavenumbers are with the slab held still, so by the reduced mass the stretch of a bond to one of its atoms is too low, by up to about half where that atom is much the lighter. Reactants and products are each at their lowest found, and apart, from runs that aren't among those timed here. Atoms count as bonded within 1.22 times the sum of their covalent radii plus 0.1 Å, and hollows of different stacking aren't told apart.", "search": "The learned potential PET-MAD began 18 scans and 40 guesses with the bonds half made, and refined the lowest, which it also tried at 24 other places. Another learned potential climbed from 32 copies of the lowest tops. DFT tried 2 of the lowest paths, and a lower one may exist. Moves between sites and conformers are taken to be faster than the step. One calculator jumped between all these structures, which is the likely cause of any warning on its trajectory's energy.", "known_errors": ["Against 15 barriers of small molecules on Ru, Rh, Ir and NiAl, derived from measurements (three are those of functionals that match molecular beams, one of them RPBE), the mean absolute error was 0.41 eV (46% of the mean size) in rev-vdW-DF2, 0.50 (55%) in r²SCAN+rVV10, 0.35 (39%) in optB88-vdW and 0.16 (18%) in RPBE. On average rev-vdW-DF2 put the 7 from the gas 0.56 eV (77%) too low, the 5 splittings on the surface 0.29 eV (31%) too low and the 3 recombinations 0.28 eV (22%) too high. In rev-vdW-DF2, 29 differences between them of over 0.2 eV (0.87 on average) were 58% off, and 86% had the right sign. So rev-vdW-DF2 missed our pass mark (0.2 eV and 25%, with differences under 50% off and 85% right in sign). RPBE met it. Trends between faces are barely tested. No measured case had a halogen, a precursor or a large ligand, or was on Mo or a silicide.", "A random 162 steps were searched again on PET-MAD alone, about three times as hard and from another seed. In rev-vdW-DF2 its top was over 0.1 eV lower (about 14% of a typical barrier) in 24, and that much higher in 11. Only 10 of the lower ones were converged saddles that lead to the products, and those were at most 0.5 eV lower.", "As a test of the program alone, VASP made r²SCAN+rVV10 single points on the same structures for 1099 steps of smaller fragments without spin. Its barriers differed from our DFT code's by a mean 0.004 eV (0.6% of their mean size), and by at most 0.03."], "outcome": "The top is a saddle that was converged on DFT's forces, with a negative curvature along its mode. DFT relaxations from its two sides gave the structures before and after it. Those could stop at 0.05 eV/Å, so either may be a shelf and no true minimum.", "top_above_the_reactants_eV": {"rev-vdW-DF2": 1.27, "r²SCAN+rVV10": 1.35, "optB88-vdW": 1.27, "RPBE": 1.33, "range": "0.08 eV, 6% of their mean size (0.08 eV without RPBE)"}, "reaction_energy_eV": {"rev-vdW-DF2": -1.0, "r²SCAN+rVV10": -1.16, "optB88-vdW": -0.88, "RPBE": -0.77, "range": "0.39 eV, 41% of their mean size (0.28 eV without RPBE)", "signs": "agree"}, "rates": {"about": "By transition-state theory, at kT/h over the highest in free energy of the top and the two sides, with no tunnelling, diffusion or count of equivalent paths. Where two fragments meet, a constant is per site, and is to be multiplied by both coverages. The adsorbate's atoms vibrate harmonically on a rigid slab, with imaginary modes and those under 50 cm⁻¹ raised to that, which understates the entropy of what is loosely bound.", "°C": [200, 300, 400], "forward": {"rev-vdW-DF2_zero_point_change_to_the_top_eV": -0.11, "rev-vdW-DF2_prefactor_over_the_top_at_300_°C_per_s": "6.7e+12", "log10_rate_constant_per_s": {"rev-vdW-DF2": [0.4, 2.6, 4.2], "r²SCAN+rVV10": [-0.4, 2.0, 3.6], "optB88-vdW": [0.4, 2.6, 4.2], "RPBE": [-0.3, 2.1, 3.7], "range": [0.8, 0.6, 0.6], "range_without_RPBE": [0.8, 0.6, 0.6]}}, "backward": {"rev-vdW-DF2_zero_point_change_to_the_top_eV": 0.04, "rev-vdW-DF2_prefactor_over_the_top_at_300_°C_per_s": "3.6e+13", "log10_rate_constant_per_s": {"rev-vdW-DF2": [-11.0, -6.7, -3.6], "r²SCAN+rVV10": [-13.6, -8.8, -5.4], "optB88-vdW": [-9.8, -5.7, -2.8], "RPBE": [-9.3, -5.3, -2.4], "range": [4.3, 3.5, 3.0], "range_without_RPBE": [3.8, 3.1, 2.6]}}}, "in_rev-vdW-DF2": {"apart": {"CH3O*": "O to 3 Ru", "CH3*": "C to 3 Ru", "O*": "O to 3 Ru"}, "along_the_path": {"before": {"eV_against_the_top_on_the_structures_mesh": -1.2, "parting_C1–O5_Å": 1.45, "bonded": "O to 3 Ru"}, "top": {"eV_against_the_top_on_the_structures_mesh": 0.0, "parting_C1–O5_Å": 1.88, "bonded": "O to 3 Ru"}, "after": {"eV_against_the_top_on_the_structures_mesh": -2.11, "parting_C1–O5_Å": 3.25, "bonded": "C to 3 Ru; O to 3 Ru"}}, "at_the_top": {"bonds_to_the_slab_Å": {"O5–Ru(s)": [2.05, 2.06, 2.06]}, "own_bonds_Å": {"C1–H2": 1.09, "C1–H3": 1.1, "C1–H4": 1.09}, "bader_charge_e": -0.6, "bader_charges_e": {"C1": 0.03, "H2": 0.07, "H3": 0.06, "H4": 0.07, "O5": -0.83}, "work_function_eV": {"clean": 5.3, "with_it": 4.78}, "d_band_centre_of_the_bonded_atoms_when_clean_eV": -1.46, "largest_move_of_a_slab_atom_Å": 0.12, "wavenumbers_cm-1": "615i 99 159 174 251 346 389 675 827 1100 1362 1364 2942 3087 3162", "structure_Å": "C1 0.00 0.00 2.65; H2 0.15 0.99 3.09; H3 0.93 -0.54 2.43; H4 -0.78 -0.62 3.09; O5 -1.15 0.66 1.32; Ru(s) -2.55 -0.17 0.05; Ru(s) 0.28 -0.16 0.10; Ru(s) -1.13 2.29 0.05"}}, "run_times": ["a search for a fragment's poses with the learned potential PET-MAD (69 atoms): 95 s on 16 vCPUs (AMD EPYC).", "a search for a step's saddles with the learned potential PET-MAD (69 atoms): 967 s on 16 vCPUs (AMD EPYC).", "rev-vdW-DF2 search for a saddle and its ends in our DFT code, with the learned potential PET-MAD choosing the steps (69 atoms): 693 s on 16 vCPUs (AMD EPYC).", "rev-vdW-DF2 relaxation of a slab in our DFT code (64 atoms): 29 s on 16 vCPUs (AMD EPYC).", "rev-vdW-DF2 single point on a slab in our DFT code, with a search for lower electronic states, 3 runs (64 to 69 atoms): 16 to 310 s each on 16 vCPUs (AMD EPYC).", "r²SCAN+rVV10 single point on a slab in our DFT code, with a search for lower electronic states, 2 runs (64 to 69 atoms): 118 to 130 s each on 16 vCPUs (AMD EPYC).", "optB88-vdW single point on a slab in our DFT code, with a search for lower electronic states, 2 runs (64 to 69 atoms): 32 to 43 s each on 16 vCPUs (AMD EPYC).", "RPBE single point on a slab in our DFT code, with a search for lower electronic states, 2 runs (64 to 69 atoms): 24 to 43 s each on 16 vCPUs (AMD EPYC).", "searches for saddles and their ends with a learned potential, and not DFT (69 atoms): 16 s on one shared H100.", "rev-vdW-DF2 force constants of an adsorbate by finite differences in our DFT code (69 atoms): 295 s on 16 vCPUs (AMD EPYC)."]}